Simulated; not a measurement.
{"material": "amorphous Nb₀.₉Hf₀.₁O₂.₄₅ on 4H-SiC", "family": "amorphous insulators on GaN and silicon carbide", "design": {"channel": "4H-SiC", "host": "Nb", "guest": "Hf", "share": 0.1, "nitrogen": 0}, "what": "one periodic stack of amorphous Nb₀.₉Hf₀.₁O₂.₄₅ and 4H-SiC(0001), with two interfaces", "formula": "Hf3Nb24C120H24O78Si120", "method": "Quenched from the melt with the learned potential PET-MAD, and partly relaxed in r²SCAN with the channel's inner planes held. The barriers use this stack's line-up, HSE06 edges for the channel, and dielectric-dependent PBE0 edges for the vibrating glass. The channel is two mirrored halves, whose backs are capped with hydrogen and face each other across a gap.", "check_against_measurements": {"summary": "Barriers for holes were compared with 18 photoemission values from three groups, mostly of simple oxides on GaN. A change of insulator within one group's values was 0.63 eV off, against 1.03 eV for predicting no change, but among the metal oxides alone it was hardly better than predicting no change. Barriers for electrons failed the same check (1.6 eV off, no better than no change), and oxynitrides, the interface's own dipole and the other properties are unchecked.", "properties": {"barrier for holes": {"bar": "missed, with an error in a change of 0.63 eV, where 0.5 was allowed and predicting no change gives 1.03", "least_change_taken_as_resolved": "0.65 eV"}}, "failed": {"barrier for electrons": "an error in a change of 1.63 eV, against a bar of 0.50 and 1.60 for predicting no change"}}, "known_limit": "Against 12 measured cases on GaN and SiC, ten of this method's conduction edges were within about 0.8 eV, as often high as low. MgO's was about 3 eV too low, and that of an oxide of Al and Ti 1.5 eV too high. So a change in the barrier for electrons between insulators was no better than predicting none.", "caveats": ["By our own rule, a cell is partly crystallised if its cations' strongest Bragg peak is over half a perfect crystal's. Glassy ones have 0.15 to 0.4 of it, and some lie between.", "The hybrid's gaps of these glasses can miss those of real films by about 2 eV either way. Silica's is 9.9 eV against a measured 8.9 (Afanas'ev and Stesmans, 2000), and MgO's barriers on GaN are 2.3 eV for holes and 0.1 for electrons, against a measured 1.2 and 2.8 (Supardan and colleagues, 2019)."], "quench_ps": 14.1, "partly_crystallised": false, "strongest_bragg_peak_of_the_cations": 0.296, "barriers_ev": {"electrons": -0.26, "holes": 2.477}, "r2scan_gap_at_one_k_point_ev": 1.499, "largest_force_left_ev_angstrom": 0.431, "structure_from_learned_potential": {"lattice_angstrom": [[9.228, 5.328, 0.0], [-9.228, 5.328, 0.0], [0.0, 0.0, 52.158]], "sites_fractional": [["Si", 0.9997, 0.498, 0.5255], ["Si", 0.1681, 0.8321, 0.5234], ["Si", 0.0075, 0.0045, 0.5266], ["Si", 0.1733, 0.3362, 0.5274], ["Si", 0.3319, 0.663, 0.5259], ["Si", 0.3339, 0.1665, 0.5265], ["Si", 0.513, 0.5075, 0.5274], ["Si", 0.6677, 0.8314, 0.5242], ["Si", 0.5021, 0.9968, 0.5251], ["Si", 0.6718, 0.3336, 0.5262], ["Si", 0.8402, 0.6715, 0.5245], ["Si", 0.8341, 0.164, 0.5259], ["C", 0.1668, 0.6636, 0.5129], ["C", 0.3367, 0.0008, 0.5137], ["C", 0.1701, 0.17, 0.5137], ["C", 0.3403, 0.5006, 0.5145], ["C", 0.4996, 0.8298, 0.5131], ["C", 0.5039, 0.3348, 0.5152], ["C", 0.6729, 0.6692, 0.5126], ["C", 0.8368, 0.9995, 0.514], ["C", 0.6683, 0.1658, 0.5134], ["C", 0.8356, 0.5015, 0.5134], ["C", 0.0041, 0.8378, 0.5127], ["C", 0.003, 0.3321, 0.5142], ["Si", 0.1665, 0.6655, 0.477], ["Si", 0.3342, 0.0007, 0.4773], ["Si", 0.1671, 0.1676, 0.4776], ["Si", 0.3347, 0.4998, 0.4779], ["Si", 0.4994, 0.8323, 0.4771], ["Si", 0.5004, 0.3338, 0.4781], ["Si", 0.6673, 0.6668, 0.4769], ["Si", 0.8344, 0.0002, 0.4775], ["Si", 0.6669, 0.1667, 0.4773], ["Si", 0.8336, 0.5001, 0.4773], ["Si", 0.0003, 0.8345, 0.4769], ["Si", 0.0007, 0.333, 0.4777], ["C", 0.1667, 0.5, 0.4652], ["C", 0.3333, 0.8333, 0.4652], ["C", 0.1667, 1.0, 0.4652], ["C", 0.3333, 0.3333, 0.4652], ["C", 0.5, 0.6667, 0.4652], ["C", 0.5, 0.1667, 0.4652], ["C", 0.6667, 0.5, 0.4652], ["C", 0.8333, 0.8333, 0.4652], ["C", 0.6667, 1.0, 0.4652], ["C", 0.8333, 0.3333, 0.4652], ["C", 0.0, 0.6667, 0.4652], ["C", 0.0, 0.1667, 0.4652], ["Si", 0.1667, 0.5, 0.4289], ["Si", 0.3333, 0.8333, 0.4289], ["Si", 0.1667, 1.0, 0.4289], ["Si", 0.3333, 0.3333, 0.4289], ["Si", 0.5, 0.6667, 0.4289], ["Si", 0.5, 0.1667, 0.4289], ["Si", 0.6667, 0.5, 0.4289], ["Si", 0.8333, 0.8333, 0.4289], ["Si", 0.6667, 1.0, 0.4289], ["Si", 0.8333, 0.3333, 0.4289], ["Si", 0.0, 0.6667, 0.4289], ["Si", 0.0, 0.1667, 0.4289], ["C", 0.1667, 0.6667, 0.4168], ["C", 0.3333, 0.0, 0.4168], ["C", 0.1667, 0.1667, 0.4168], ["C", 0.3333, 0.5, 0.4168], ["C", 0.5, 0.8333, 0.4168], ["C", 0.5, 0.3333, 0.4168], ["C", 0.6667, 0.6667, 0.4168], ["C", 0.8333, 0.0, 0.4168], ["C", 0.6667, 0.1667, 0.4168], ["C", 0.8333, 0.5, 0.4168], ["C", 0.0, 0.8333, 0.4168], ["C", 0.0, 0.3333, 0.4168], ["Si", 0.1667, 0.6667, 0.3806], ["Si", 0.3333, 0.0, 0.3806], ["Si", 0.1667, 0.1667, 0.3806], ["Si", 0.3333, 0.5, 0.3806], ["Si", 0.5, 0.8333, 0.3806], ["Si", 0.5, 0.3333, 0.3806], ["Si", 0.6667, 0.6667, 0.3806], ["Si", 0.8333, 0.0, 0.3806], ["Si", 0.6667, 0.1667, 0.3806], ["Si", 0.8333, 0.5, 0.3806], ["Si", 0.0, 0.8333, 0.3806], ["Si", 0.0, 0.3333, 0.3806], ["C", 1.0, 0.5, 0.3686], ["C", 0.1667, 0.8333, 0.3686], ["C", 0.0, 0.0, 0.3686], ["C", 0.1667, 0.3333, 0.3686], ["C", 0.3333, 0.6667, 0.3686], ["C", 0.3333, 0.1667, 0.3686], ["C", 0.5, 0.5, 0.3686], ["C", 0.6667, 0.8333, 0.3686], ["C", 0.5, 1.0, 0.3686], ["C", 0.6667, 0.3333, 0.3686], ["C", 0.8333, 0.6667, 0.3686], ["C", 0.8333, 0.1667, 0.3686], ["Si", 1.0, 0.5, 0.3323], ["Si", 0.1667, 0.8333, 0.3323], ["Si", 0.0, 0.0, 0.3323], ["Si", 0.1667, 0.3333, 0.3323], ["Si", 0.3333, 0.6667, 0.3323], ["Si", 0.3333, 0.1667, 0.3323], ["Si", 0.5, 0.5, 0.3323], ["Si", 0.6667, 0.8333, 0.3323], ["Si", 0.5, 1.0, 0.3323], ["Si", 0.6667, 0.3333, 0.3323], ["Si", 0.8333, 0.6667, 0.3323], ["Si", 0.8333, 0.1667, 0.3323], ["C", 0.1667, 0.6667, 0.3202], ["C", 0.3333, 0.0, 0.3202], ["C", 0.1667, 0.1667, 0.3202], ["C", 0.3333, 0.5, 0.3202], ["C", 0.5, 0.8333, 0.3202], ["C", 0.5, 0.3333, 0.3202], ["C", 0.6667, 0.6667, 0.3202], ["C", 0.8333, 0.0, 0.3202], ["C", 0.6667, 0.1667, 0.3202], ["C", 0.8333, 0.5, 0.3202], ["C", 0.0, 0.8333, 0.3202], ["C", 0.0, 0.3333, 0.3202], ["H", 0.1667, 0.6667, 0.2997], ["H", 0.3333, 0.0, 0.2997], ["H", 0.1667, 0.1667, 0.2997], ["H", 0.3333, 0.5, 0.2997], ["H", 0.5, 0.8333, 0.2997], ["H", 0.5, 0.3333, 0.2997], ["H", 0.6667, 0.6667, 0.2997], ["H", 0.8333, 0.0, 0.2997], ["H", 0.6667, 0.1667, 0.2997], ["H", 0.8333, 0.5, 0.2997], ["H", 0.0, 0.8333, 0.2997], ["H", 0.0, 0.3333, 0.2997], ["Si", 0.9967, 0.5029, 0.9994], ["Si", 0.1683, 0.8382, 0.0002], ["Si", 0.0019, 0.0047, 0.9994], ["Si", 0.1619, 0.3365, 0.9994], ["Si", 0.3288, 0.6682, 0.9996], ["Si", 0.3347, 0.1684, 0.0008], ["Si", 0.4954, 0.4976, 0.9972], ["Si", 0.6663, 0.8352, 0.0004], ["Si", 0.4983, 0.001, 0.0006], ["Si", 0.6688, 0.3373, 0.0005], ["Si", 0.8325, 0.6723, 1.0], ["Si", 0.8298, 0.1664, 0.0007], ["C", 0.1642, 0.6687, 0.0119], ["C", 0.3338, 0.0015, 0.0129], ["C", 0.1668, 0.1712, 0.0116], ["C", 0.3314, 0.502, 0.0108], ["C", 0.4981, 0.8333, 0.0117], ["C", 0.501, 0.3363, 0.0116], ["C", 0.6624, 0.666, 0.0113], ["C", 0.8338, 0.0012, 0.0121], ["C", 0.6642, 0.1678, 0.0123], ["C", 0.8332, 0.5053, 0.0119], ["C", 0.001, 0.8374, 0.0117], ["C", 0.9958, 0.3351, 0.0119], ["Si", 0.1661, 0.6668, 0.0481], ["Si", 0.3335, 0.0001, 0.0486], ["Si", 0.1664, 0.1676, 0.048], ["Si", 0.3333, 0.5004, 0.0476], ["Si", 0.4994, 0.8329, 0.0482], ["Si", 0.5004, 0.3344, 0.0479], ["Si", 0.6654, 0.666, 0.0478], ["Si", 0.8338, 0.0001, 0.0483], ["Si", 0.666, 0.1668, 0.0484], ["Si", 0.8336, 0.5012, 0.0482], ["Si", 0.0003, 0.8341, 0.0481], ["Si", 0.9994, 0.3337, 0.0481], ["C", 0.1667, 0.5, 0.0602], ["C", 0.3333, 0.8333, 0.0602], ["C", 0.1667, 1.0, 0.0602], ["C", 0.3333, 0.3333, 0.0602], ["C", 0.5, 0.6667, 0.0602], ["C", 0.5, 0.1667, 0.0602], ["C", 0.6667, 0.5, 0.0602], ["C", 0.8333, 0.8333, 0.0602], ["C", 0.6667, 1.0, 0.0602], ["C", 0.8333, 0.3333, 0.0602], ["C", 0.0, 0.6667, 0.0602], ["C", 0.0, 0.1667, 0.0602], ["Si", 0.1667, 0.5, 0.0965], ["Si", 0.3333, 0.8333, 0.0965], ["Si", 0.1667, 1.0, 0.0965], ["Si", 0.3333, 0.3333, 0.0965], ["Si", 0.5, 0.6667, 0.0965], ["Si", 0.5, 0.1667, 0.0965], ["Si", 0.6667, 0.5, 0.0965], ["Si", 0.8333, 0.8333, 0.0965], ["Si", 0.6667, 1.0, 0.0965], ["Si", 0.8333, 0.3333, 0.0965], ["Si", 0.0, 0.6667, 0.0965], ["Si", 0.0, 0.1667, 0.0965], ["C", 0.1667, 0.6667, 0.1086], ["C", 0.3333, 0.0, 0.1086], ["C", 0.1667, 0.1667, 0.1086], ["C", 0.3333, 0.5, 0.1086], ["C", 0.5, 0.8333, 0.1086], ["C", 0.5, 0.3333, 0.1086], ["C", 0.6667, 0.6667, 0.1086], ["C", 0.8333, 0.0, 0.1086], ["C", 0.6667, 0.1667, 0.1086], ["C", 0.8333, 0.5, 0.1086], ["C", 0.0, 0.8333, 0.1086], ["C", 0.0, 0.3333, 0.1086], ["Si", 0.1667, 0.6667, 0.1448], ["Si", 0.3333, 0.0, 0.1448], ["Si", 0.1667, 0.1667, 0.1448], ["Si", 0.3333, 0.5, 0.1448], ["Si", 0.5, 0.8333, 0.1448], ["Si", 0.5, 0.3333, 0.1448], ["Si", 0.6667, 0.6667, 0.1448], ["Si", 0.8333, 0.0, 0.1448], ["Si", 0.6667, 0.1667, 0.1448], ["Si", 0.8333, 0.5, 0.1448], ["Si", 0.0, 0.8333, 0.1448], ["Si", 0.0, 0.3333, 0.1448], ["C", 1.0, 0.5, 0.1568], ["C", 0.1667, 0.8333, 0.1568], ["C", 0.0, 0.0, 0.1568], ["C", 0.1667, 0.3333, 0.1568], ["C", 0.3333, 0.6667, 0.1568], ["C", 0.3333, 0.1667, 0.1568], ["C", 0.5, 0.5, 0.1568], ["C", 0.6667, 0.8333, 0.1568], ["C", 0.5, 1.0, 0.1568], ["C", 0.6667, 0.3333, 0.1568], ["C", 0.8333, 0.6667, 0.1568], ["C", 0.8333, 0.1667, 0.1568], ["Si", 1.0, 0.5, 0.1931], ["Si", 0.1667, 0.8333, 0.1931], ["Si", 0.0, 0.0, 0.1931], ["Si", 0.1667, 0.3333, 0.1931], ["Si", 0.3333, 0.6667, 0.1931], ["Si", 0.3333, 0.1667, 0.1931], ["Si", 0.5, 0.5, 0.1931], ["Si", 0.6667, 0.8333, 0.1931], ["Si", 0.5, 1.0, 0.1931], ["Si", 0.6667, 0.3333, 0.1931], ["Si", 0.8333, 0.6667, 0.1931], ["Si", 0.8333, 0.1667, 0.1931], ["C", 0.1667, 0.6667, 0.2052], ["C", 0.3333, 0.0, 0.2052], ["C", 0.1667, 0.1667, 0.2052], ["C", 0.3333, 0.5, 0.2052], ["C", 0.5, 0.8333, 0.2052], ["C", 0.5, 0.3333, 0.2052], ["C", 0.6667, 0.6667, 0.2052], ["C", 0.8333, 0.0, 0.2052], ["C", 0.6667, 0.1667, 0.2052], ["C", 0.8333, 0.5, 0.2052], ["C", 0.0, 0.8333, 0.2052], ["C", 0.0, 0.3333, 0.2052], ["H", 0.1667, 0.6667, 0.2257], ["H", 0.3333, 0.0, 0.2257], ["H", 0.1667, 0.1667, 0.2257], ["H", 0.3333, 0.5, 0.2257], ["H", 0.5, 0.8333, 0.2257], ["H", 0.5, 0.3333, 0.2257], ["H", 0.6667, 0.6667, 0.2257], ["H", 0.8333, 0.0, 0.2257], ["H", 0.6667, 0.1667, 0.2257], ["H", 0.8333, 0.5, 0.2257], ["H", 0.0, 0.8333, 0.2257], ["H", 0.0, 0.3333, 0.2257], ["O", 0.0088, 0.007, 0.9678], ["O", 0.6932, 0.187, 0.9253], ["Nb", 0.1773, 0.2192, 0.6796], ["O", 0.6371, 0.1321, 0.7431], ["O", 0.1134, 0.7203, 0.6577], ["O", 0.4946, 0.8818, 0.9262], ["O", 0.4958, 0.986, 0.9687], ["O", 0.1844, 0.3969, 0.6812], ["Nb", 0.6792, 0.0299, 0.9429], ["O", 0.8093, 0.1465, 0.6391], ["O", 0.9626, 0.4372, 0.6577], ["O", 0.2916, 0.4973, 0.9251], ["O", 0.714, 0.2424, 0.6804], ["O", 0.4863, 0.8175, 0.604], ["O", 0.2051, 0.0202, 0.6751], ["O", 0.0379, 0.101, 0.6103], ["O", 0.5076, 0.9764, 0.5561], ["O", 0.3097, 0.6741, 0.9676], ["O", 0.3466, 0.269, 0.6033], ["O", 0.5187, 0.7333, 0.843], ["O", 0.6756, 0.8485, 0.9686], ["O", 0.9976, 0.1061, 0.6672], ["O", 0.6911, 0.3457, 0.9693], ["O", 0.7953, 0.9739, 0.9268], ["Nb", 0.4831, 0.6901, 0.6348], ["O", 0.9891, 0.4853, 0.5571], ["O", 0.5593, 0.932, 0.7917], ["O", 0.7596, 0.8858, 0.5983], ["O", 0.6214, 0.3919, 0.9229], ["O", 0.3127, 0.2666, 0.6538], ["Nb", 0.1748, 0.1172, 0.5859], ["O", 0.5776, 0.5783, 0.6078], ["O", 0.0039, 0.7708, 0.8203], ["Nb", 0.7945, 0.8037, 0.9433], ["O", 0.1539, 0.8163, 0.5542], ["O", 0.1623, 0.9431, 0.5984], ["O", 0.4923, 0.5381, 0.652], ["O", 0.1746, 0.6724, 0.9244], ["O", 0.8538, 0.6878, 0.5562], ["Hf", 0.1856, 0.0584, 0.9435], ["O", 0.3153, 0.9916, 0.751], ["O", 0.3321, 0.1564, 0.9701], ["O", 0.821, 0.8916, 0.8267], ["O", 0.6561, 0.8412, 0.6454], ["O", 0.2493, 0.932, 0.9219], ["Nb", 0.0499, 0.7546, 0.9089], ["O", 0.4179, 0.0504, 0.703], ["Nb", 0.1856, 0.5054, 0.5835], ["O", 0.1556, 0.6178, 0.7037], ["O", 0.0258, 0.0169, 0.558], ["O", 0.9177, 0.8421, 0.652], ["O", 0.1457, 0.3463, 0.9682], ["O", 0.4827, 0.483, 0.9663], ["Hf", 0.8685, 0.9888, 0.635], ["O", 0.5577, 0.5413, 0.5578], ["O", 0.0231, 0.7775, 0.8747], ["O", 0.5883, 0.3546, 0.7171], ["O", 0.2836, 0.2341, 0.9241], ["Nb", 0.4699, 0.3805, 0.6308], ["O", 0.7544, 0.7913, 0.879], ["O", 0.8295, 0.6906, 0.9687], ["O", 0.7188, 0.5998, 0.8442], ["O", 0.1826, 0.347, 0.559], ["O", 0.597, 0.3229, 0.6408], ["Nb", 0.5015, 0.0466, 0.7706], ["O", 0.1883, 0.857, 0.9687], ["Nb", 0.2419, 0.0078, 0.7186], ["O", 0.3104, 0.6445, 0.557], ["O", 0.3492, 0.6893, 0.6575], ["Nb", 0.7854, 0.3004, 0.6454], ["Nb", 0.1317, 0.4724, 0.9426], ["O", 0.6769, 0.1286, 0.5969], ["Nb", 0.6062, 0.2073, 0.7108], ["O", 0.9939, 0.5036, 0.968], ["Hf", 0.4482, 0.4392, 0.9272], ["Nb", 0.0548, 0.8358, 0.6724], ["Nb", 0.7053, 0.6923, 0.5821], ["Nb", 0.5972, 0.6447, 0.8656], ["O", 0.9656, 0.3773, 0.9244], ["O", 0.6777, 0.0496, 0.8423], ["O", 0.3051, 0.5318, 0.6101], ["Nb", 0.6461, 0.9067, 0.8237], ["O", 0.0674, 0.8362, 0.7105], ["O", 0.6608, 0.8234, 0.5559], ["O", 0.696, 0.3355, 0.5573], ["O", 0.8067, 0.3957, 0.6114], ["O", 0.208, 0.1635, 0.7151], ["Nb", 0.8261, 0.315, 0.5811], ["Nb", 0.6202, 0.9507, 0.5822], ["O", 0.8086, 0.151, 0.9695], ["O", 0.4829, 0.5038, 0.8885], ["Nb", 0.7736, 0.3862, 0.9362], ["O", 0.9872, 0.8745, 0.9249], ["O", 0.8185, 0.1528, 0.5572], ["Nb", 0.8976, 0.7792, 0.8438], ["O", 0.3159, 0.1567, 0.5572], ["O", 0.0084, 0.3478, 0.595], ["O", 0.8954, 0.5829, 0.9187], ["Nb", 0.0466, 0.7543, 0.5848], ["O", 0.1206, 0.6467, 0.5977], ["Nb", 0.3271, 0.833, 0.944], ["O", 0.8669, 0.7056, 0.6013], ["O", 0.6484, 0.6613, 0.9277], ["O", 0.5249, 0.1855, 0.7893], ["Nb", 0.1581, 0.5668, 0.6728]]}, "structure_after_r2scan": {"lattice_angstrom": [[9.228, 5.328, 0.0], [-9.228, 5.328, 0.0], [0.0, 0.0, 52.158]], "sites_fractional": [["Si", 0.9992, 0.4973, 0.5255], ["Si", 0.1666, 0.8306, 0.5238], ["Si", 0.0044, 0.0023, 0.5259], ["Si", 0.1717, 0.3366, 0.5264], ["Si", 0.3325, 0.6642, 0.5254], ["Si", 0.3305, 0.1649, 0.5275], ["Si", 0.5086, 0.5051, 0.5261], ["Si", 0.6688, 0.8322, 0.5245], ["Si", 0.5025, 0.9977, 0.5251], ["Si", 0.6723, 0.3318, 0.5266], ["Si", 0.838, 0.6688, 0.5244], ["Si", 0.8363, 0.1658, 0.5242], ["C", 0.1664, 0.6635, 0.513], ["C", 0.3356, 0.0004, 0.5143], ["C", 0.1688, 0.1692, 0.5138], ["C", 0.3385, 0.5008, 0.5139], ["C", 0.5004, 0.8308, 0.5134], ["C", 0.5023, 0.3321, 0.5158], ["C", 0.6717, 0.6686, 0.5126], ["C", 0.836, 0.999, 0.5134], ["C", 0.6679, 0.1653, 0.5132], ["C", 0.8347, 0.4998, 0.5135], ["C", 0.0027, 0.8357, 0.5129], ["C", 0.0036, 0.3339, 0.5134], ["Si", 0.1662, 0.6654, 0.477], ["Si", 0.3339, 0.0006, 0.4775], ["Si", 0.167, 0.1674, 0.4776], ["Si", 0.3343, 0.4999, 0.4775], ["Si", 0.4998, 0.8325, 0.4771], ["Si", 0.5002, 0.3328, 0.4782], ["Si", 0.6675, 0.667, 0.4769], ["Si", 0.834, 0.9996, 0.4772], ["Si", 0.6665, 0.1665, 0.4772], ["Si", 0.8334, 0.4997, 0.4773], ["Si", 0.0001, 0.834, 0.4769], ["Si", 0.001, 0.3336, 0.4773], ["C", 0.1667, 0.5, 0.4652], ["C", 0.3333, 0.8333, 0.4652], ["C", 0.1667, 1.0, 0.4652], ["C", 0.3333, 0.3333, 0.4652], ["C", 0.5, 0.6667, 0.4652], ["C", 0.5, 0.1667, 0.4652], ["C", 0.6667, 0.5, 0.4652], ["C", 0.8333, 0.8333, 0.4652], ["C", 0.6667, 1.0, 0.4652], ["C", 0.8333, 0.3333, 0.4652], ["C", 0.0, 0.6667, 0.4652], ["C", 0.0, 0.1667, 0.4652], ["Si", 0.1667, 0.5, 0.4289], ["Si", 0.3333, 0.8333, 0.4289], ["Si", 0.1667, 1.0, 0.4289], ["Si", 0.3333, 0.3333, 0.4289], ["Si", 0.5, 0.6667, 0.4289], ["Si", 0.5, 0.1667, 0.4289], ["Si", 0.6667, 0.5, 0.4289], ["Si", 0.8333, 0.8333, 0.4289], ["Si", 0.6667, 1.0, 0.4289], ["Si", 0.8333, 0.3333, 0.4289], ["Si", 0.0, 0.6667, 0.4289], ["Si", 0.0, 0.1667, 0.4289], ["C", 0.1667, 0.6667, 0.4168], ["C", 0.3333, 0.0, 0.4168], ["C", 0.1667, 0.1667, 0.4168], ["C", 0.3333, 0.5, 0.4168], ["C", 0.5, 0.8333, 0.4168], ["C", 0.5, 0.3333, 0.4168], ["C", 0.6667, 0.6667, 0.4168], ["C", 0.8333, 0.0, 0.4168], ["C", 0.6667, 0.1667, 0.4168], ["C", 0.8333, 0.5, 0.4168], ["C", 0.0, 0.8333, 0.4168], ["C", 0.0, 0.3333, 0.4168], ["Si", 0.1667, 0.6667, 0.3806], ["Si", 0.3333, 0.0, 0.3806], ["Si", 0.1667, 0.1667, 0.3806], ["Si", 0.3333, 0.5, 0.3806], ["Si", 0.5, 0.8333, 0.3806], ["Si", 0.5, 0.3333, 0.3806], ["Si", 0.6667, 0.6667, 0.3806], ["Si", 0.8333, 0.0, 0.3806], ["Si", 0.6667, 0.1667, 0.3806], ["Si", 0.8333, 0.5, 0.3806], ["Si", 0.0, 0.8333, 0.3806], ["Si", 0.0, 0.3333, 0.3806], ["C", 1.0, 0.5, 0.3686], ["C", 0.1667, 0.8333, 0.3686], ["C", 0.0, 0.0, 0.3686], ["C", 0.1667, 0.3333, 0.3686], ["C", 0.3333, 0.6667, 0.3686], ["C", 0.3333, 0.1667, 0.3686], ["C", 0.5, 0.5, 0.3686], ["C", 0.6667, 0.8333, 0.3686], ["C", 0.5, 1.0, 0.3686], ["C", 0.6667, 0.3333, 0.3686], ["C", 0.8333, 0.6667, 0.3686], ["C", 0.8333, 0.1667, 0.3686], ["Si", 1.0, 0.5, 0.3323], ["Si", 0.1667, 0.8333, 0.3323], ["Si", 0.0, 0.0, 0.3323], ["Si", 0.1667, 0.3333, 0.3323], ["Si", 0.3333, 0.6667, 0.3323], ["Si", 0.3333, 0.1667, 0.3323], ["Si", 0.5, 0.5, 0.3323], ["Si", 0.6667, 0.8333, 0.3323], ["Si", 0.5, 1.0, 0.3323], ["Si", 0.6667, 0.3333, 0.3323], ["Si", 0.8333, 0.6667, 0.3323], ["Si", 0.8333, 0.1667, 0.3323], ["C", 0.1667, 0.6667, 0.3202], ["C", 0.3333, 0.0, 0.3202], ["C", 0.1667, 0.1667, 0.3202], ["C", 0.3333, 0.5, 0.3202], ["C", 0.5, 0.8333, 0.3202], ["C", 0.5, 0.3333, 0.3202], ["C", 0.6667, 0.6667, 0.3202], ["C", 0.8333, 0.0, 0.3202], ["C", 0.6667, 0.1667, 0.3202], ["C", 0.8333, 0.5, 0.3202], ["C", 0.0, 0.8333, 0.3202], ["C", 0.0, 0.3333, 0.3202], ["H", 0.1667, 0.6667, 0.2997], ["H", 0.3333, 0.0, 0.2997], ["H", 0.1667, 0.1667, 0.2997], ["H", 0.3333, 0.5, 0.2997], ["H", 0.5, 0.8333, 0.2997], ["H", 0.5, 0.3333, 0.2997], ["H", 0.6667, 0.6667, 0.2997], ["H", 0.8333, 0.0, 0.2997], ["H", 0.6667, 0.1667, 0.2997], ["H", 0.8333, 0.5, 0.2997], ["H", 0.0, 0.8333, 0.2997], ["H", 0.0, 0.3333, 0.2997], ["Si", 0.9958, 0.5013, 0.9996], ["Si", 0.1675, 0.8368, 0.0004], ["Si", 0.0006, 0.0028, 0.9995], ["Si", 0.1611, 0.3349, 0.9995], ["Si", 0.328, 0.6667, 0.9997], ["Si", 0.3334, 0.1665, 0.0008], ["Si", 0.4945, 0.4959, 0.9975], ["Si", 0.6654, 0.8337, 0.0005], ["Si", 0.4974, 0.9999, 0.0008], ["Si", 0.6678, 0.3354, 0.0007], ["Si", 0.8313, 0.6704, 0.0001], ["Si", 0.8289, 0.1648, 0.0008], ["C", 0.1635, 0.6673, 0.0119], ["C", 0.3331, 0.0004, 0.0129], ["C", 0.166, 0.1698, 0.0116], ["C", 0.3308, 0.5008, 0.0108], ["C", 0.4975, 0.8322, 0.0116], ["C", 0.5, 0.3344, 0.0116], ["C", 0.6616, 0.6648, 0.0113], ["C", 0.8329, 0.9999, 0.0121], ["C", 0.6636, 0.1665, 0.0124], ["C", 0.8324, 0.5039, 0.0119], ["C", 0.9999, 0.8356, 0.0117], ["C", 0.9951, 0.3335, 0.0119], ["Si", 0.1658, 0.6665, 0.0482], ["Si", 0.3335, 1.0, 0.0486], ["Si", 0.1662, 0.1673, 0.048], ["Si", 0.3332, 0.5002, 0.0476], ["Si", 0.4993, 0.8326, 0.0482], ["Si", 0.5001, 0.3339, 0.048], ["Si", 0.6652, 0.6657, 0.0478], ["Si", 0.8337, 0.9999, 0.0483], ["Si", 0.6657, 0.1665, 0.0485], ["Si", 0.8334, 0.501, 0.0482], ["Si", 0.0001, 0.8337, 0.0481], ["Si", 0.9991, 0.3333, 0.0481], ["C", 0.1667, 0.5, 0.0602], ["C", 0.3333, 0.8333, 0.0602], ["C", 0.1667, 1.0, 0.0602], ["C", 0.3333, 0.3333, 0.0602], ["C", 0.5, 0.6667, 0.0602], ["C", 0.5, 0.1667, 0.0602], ["C", 0.6667, 0.5, 0.0602], ["C", 0.8333, 0.8333, 0.0602], ["C", 0.6667, 1.0, 0.0602], ["C", 0.8333, 0.3333, 0.0602], ["C", 0.0, 0.6667, 0.0602], ["C", 0.0, 0.1667, 0.0602], ["Si", 0.1667, 0.5, 0.0965], ["Si", 0.3333, 0.8333, 0.0965], ["Si", 0.1667, 1.0, 0.0965], ["Si", 0.3333, 0.3333, 0.0965], ["Si", 0.5, 0.6667, 0.0965], ["Si", 0.5, 0.1667, 0.0965], ["Si", 0.6667, 0.5, 0.0965], ["Si", 0.8333, 0.8333, 0.0965], ["Si", 0.6667, 1.0, 0.0965], ["Si", 0.8333, 0.3333, 0.0965], ["Si", 0.0, 0.6667, 0.0965], ["Si", 0.0, 0.1667, 0.0965], ["C", 0.1667, 0.6667, 0.1086], ["C", 0.3333, 0.0, 0.1086], ["C", 0.1667, 0.1667, 0.1086], ["C", 0.3333, 0.5, 0.1086], ["C", 0.5, 0.8333, 0.1086], ["C", 0.5, 0.3333, 0.1086], ["C", 0.6667, 0.6667, 0.1086], ["C", 0.8333, 0.0, 0.1086], ["C", 0.6667, 0.1667, 0.1086], ["C", 0.8333, 0.5, 0.1086], ["C", 0.0, 0.8333, 0.1086], ["C", 0.0, 0.3333, 0.1086], ["Si", 0.1667, 0.6667, 0.1448], ["Si", 0.3333, 0.0, 0.1448], ["Si", 0.1667, 0.1667, 0.1448], ["Si", 0.3333, 0.5, 0.1448], ["Si", 0.5, 0.8333, 0.1448], ["Si", 0.5, 0.3333, 0.1448], ["Si", 0.6667, 0.6667, 0.1448], ["Si", 0.8333, 0.0, 0.1448], ["Si", 0.6667, 0.1667, 0.1448], ["Si", 0.8333, 0.5, 0.1448], ["Si", 0.0, 0.8333, 0.1448], ["Si", 0.0, 0.3333, 0.1448], ["C", 1.0, 0.5, 0.1568], ["C", 0.1667, 0.8333, 0.1568], ["C", 0.0, 0.0, 0.1568], ["C", 0.1667, 0.3333, 0.1568], ["C", 0.3333, 0.6667, 0.1568], ["C", 0.3333, 0.1667, 0.1568], ["C", 0.5, 0.5, 0.1568], ["C", 0.6667, 0.8333, 0.1568], ["C", 0.5, 1.0, 0.1568], ["C", 0.6667, 0.3333, 0.1568], ["C", 0.8333, 0.6667, 0.1568], ["C", 0.8333, 0.1667, 0.1568], ["Si", 1.0, 0.5, 0.1931], ["Si", 0.1667, 0.8333, 0.1931], ["Si", 0.0, 0.0, 0.1931], ["Si", 0.1667, 0.3333, 0.1931], ["Si", 0.3333, 0.6667, 0.1931], ["Si", 0.3333, 0.1667, 0.1931], ["Si", 0.5, 0.5, 0.1931], ["Si", 0.6667, 0.8333, 0.1931], ["Si", 0.5, 1.0, 0.1931], ["Si", 0.6667, 0.3333, 0.1931], ["Si", 0.8333, 0.6667, 0.1931], ["Si", 0.8333, 0.1667, 0.1931], ["C", 0.1667, 0.6667, 0.2052], ["C", 0.3333, 0.0, 0.2052], ["C", 0.1667, 0.1667, 0.2052], ["C", 0.3333, 0.5, 0.2052], ["C", 0.5, 0.8333, 0.2052], ["C", 0.5, 0.3333, 0.2052], ["C", 0.6667, 0.6667, 0.2052], ["C", 0.8333, 0.0, 0.2052], ["C", 0.6667, 0.1667, 0.2052], ["C", 0.8333, 0.5, 0.2052], ["C", 0.0, 0.8333, 0.2052], ["C", 0.0, 0.3333, 0.2052], ["H", 0.1667, 0.6667, 0.2257], ["H", 0.3333, 0.0, 0.2257], ["H", 0.1667, 0.1667, 0.2257], ["H", 0.3333, 0.5, 0.2257], ["H", 0.5, 0.8333, 0.2257], ["H", 0.5, 0.3333, 0.2257], ["H", 0.6667, 0.6667, 0.2257], ["H", 0.8333, 0.0, 0.2257], ["H", 0.6667, 0.1667, 0.2257], ["H", 0.8333, 0.5, 0.2257], ["H", 0.0, 0.8333, 0.2257], ["H", 0.0, 0.3333, 0.2257], ["O", 0.0057, 0.0026, 0.9679], ["O", 0.6935, 0.1839, 0.9255], ["Nb", 0.1664, 0.2404, 0.6809], ["O", 0.6085, 0.0804, 0.7407], ["O", 0.1085, 0.7443, 0.6579], ["O", 0.4934, 0.8781, 0.9266], ["O", 0.4943, 0.985, 0.9688], ["O", 0.1438, 0.4027, 0.6834], ["Nb", 0.6782, 0.0265, 0.9431], ["O", 0.8124, 0.1719, 0.6435], ["O", 0.9345, 0.4661, 0.6598], ["O", 0.2928, 0.4963, 0.9255], ["O", 0.6881, 0.2359, 0.6826], ["O", 0.4506, 0.83, 0.6061], ["O", 0.2036, 0.0454, 0.6735], ["O", 0.9961, 0.0716, 0.6077], ["O", 0.5124, 0.984, 0.5566], ["O", 0.3087, 0.6723, 0.9676], ["O", 0.307, 0.2437, 0.6075], ["O", 0.4966, 0.6912, 0.8403], ["O", 0.6732, 0.8445, 0.9686], ["O", 0.9918, 0.1152, 0.6666], ["O", 0.6898, 0.3411, 0.9696], ["O", 0.7949, 0.9708, 0.9269], ["Nb", 0.4812, 0.7197, 0.6345], ["O", 0.9911, 0.4852, 0.5575], ["O", 0.5304, 0.9015, 0.7914], ["O", 0.6718, 0.7941, 0.603], ["O", 0.6231, 0.3902, 0.9238], ["O", 0.3167, 0.3172, 0.6582], ["Nb", 0.1537, 0.0982, 0.5861], ["O", 0.5907, 0.4877, 0.6021], ["O", 0.9931, 0.7584, 0.8199], ["Nb", 0.7918, 0.7993, 0.9435], ["O", 0.1514, 0.8117, 0.5547], ["O", 0.1467, 0.93, 0.5989], ["O", 0.5199, 0.5715, 0.6429], ["O", 0.1731, 0.6696, 0.9248], ["O", 0.8459, 0.6761, 0.5562], ["Hf", 0.1821, 0.0533, 0.9439], ["O", 0.3014, 0.9906, 0.7501], ["O", 0.3291, 0.1525, 0.97], ["O", 0.7995, 0.8684, 0.8256], ["O", 0.6399, 0.8757, 0.6485], ["O", 0.2481, 0.9292, 0.922], ["Nb", 0.0482, 0.7504, 0.9084], ["O", 0.3799, 0.9856, 0.6999], ["Nb", 0.1952, 0.5078, 0.5825], ["O", 0.1434, 0.6393, 0.7039], ["O", 0.0154, 0.0083, 0.5574], ["O", 0.9, 0.8529, 0.6524], ["O", 0.1451, 0.3446, 0.9683], ["O", 0.4815, 0.4792, 0.9666], ["Hf", 0.8538, 0.0044, 0.6368], ["O", 0.5411, 0.5367, 0.5568], ["O", 0.0116, 0.7711, 0.8746], ["O", 0.4838, 0.2496, 0.7193], ["O", 0.2801, 0.2296, 0.9244], ["Nb", 0.4583, 0.3777, 0.6296], ["O", 0.7321, 0.7692, 0.8771], ["O", 0.8263, 0.6863, 0.9687], ["O", 0.7136, 0.5775, 0.8437], ["O", 0.1821, 0.3533, 0.5581], ["O", 0.5717, 0.3117, 0.6435], ["Nb", 0.4804, 0.0191, 0.7694], ["O", 0.1867, 0.8543, 0.9688], ["Nb", 0.2426, 0.0253, 0.7176], ["O", 0.3182, 0.6532, 0.5568], ["O", 0.3293, 0.6782, 0.6572], ["Nb", 0.7672, 0.3116, 0.6475], ["Nb", 0.1319, 0.4713, 0.9429], ["O", 0.7206, 0.0902, 0.5977], ["Nb", 0.5608, 0.1455, 0.7093], ["O", 0.9934, 0.5013, 0.968], ["Hf", 0.4451, 0.4334, 0.9279], ["Nb", 0.0497, 0.8617, 0.6716], ["Nb", 0.69, 0.6517, 0.5825], ["Nb", 0.5826, 0.6146, 0.8639], ["O", 0.9662, 0.375, 0.9245], ["O", 0.6357, 0.0035, 0.8429], ["O", 0.3283, 0.5392, 0.6068], ["Nb", 0.6183, 0.8713, 0.8227], ["O", 0.0607, 0.8628, 0.7096], ["O", 0.668, 0.8275, 0.5565], ["O", 0.6997, 0.3277, 0.5577], ["O", 0.7753, 0.3526, 0.6107], ["O", 0.1943, 0.1751, 0.7146], ["Nb", 0.8339, 0.3014, 0.5802], ["Nb", 0.5955, 0.9211, 0.5821], ["O", 0.8077, 0.1477, 0.9696], ["O", 0.4761, 0.4829, 0.8886], ["Nb", 0.7749, 0.3835, 0.9369], ["O", 0.9841, 0.8679, 0.9249], ["O", 0.8363, 0.165, 0.5554], ["Nb", 0.8841, 0.7642, 0.8432], ["O", 0.3038, 0.1514, 0.5585], ["O", 0.0157, 0.3534, 0.5959], ["O", 0.896, 0.58, 0.9187], ["Nb", 0.0413, 0.7392, 0.5848], ["O", 0.1261, 0.6424, 0.5982], ["Nb", 0.3255, 0.8315, 0.9443], ["O", 0.8647, 0.6885, 0.6017], ["O", 0.6455, 0.6582, 0.9275], ["O", 0.5299, 0.1706, 0.7868], ["Nb", 0.1382, 0.5801, 0.6735]]}, "definitions": "The barrier for holes is the channel's valence edge less the insulator's, and that for electrons is the insulator's conduction edge less the channel's. By our own rule, the glass's valence edge passes over one filled level for every 20 anions, which in oxides usually puts it 0.2 to 0.7 eV under the highest, and with nitrogen can put it further. Its conduction edge passes over up to as many empty levels that are spread over fewer than ten atoms.", "run_times": ["r²SCAN and HSE06 on the channel's crystal (8 atoms): 8 s on 16 vCPUs (Intel Xeon).", "melt, quench and vibrations of the glass with PET-MAD, 6 runs (100 atoms): 1,700 to 2,120 s each on 4 vCPUs (AMD EPYC).", "r²SCAN relaxation of the glass in the DFT code, 6 runs (100 atoms): 446 to 1,122 s each on 16 vCPUs (AMD EPYC, Intel Xeon).", "levels of the glass in the DFT code, once with HSE06 and twice with dielectric-dependent PBE0, 6 runs (100 atoms): 338 to 763 s each on 16 vCPUs (AMD EPYC, Intel Xeon).", "melt and quench of the insulator on the channel with PET-MAD, 10 runs (273 atoms): 1,154 to 2,070 s each on 16 vCPUs (AMD EPYC).", "r²SCAN relaxation of the stack in the DFT code, 10 runs (369 atoms): 329 to 672 s each on 16 vCPUs (AMD EPYC, Intel Xeon)."]}